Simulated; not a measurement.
{"formula": "BaHfV2O8", "space_group": "P-3m1", "property": "Seebeck coefficient against doping and temperature", "of": {"carriers": "electrons"}, "method": {"name": "Boltzmann equation at a constant relaxation time, on HSE06's bands with spin–orbit coupling, as our own script fitted them to its levels and r²SCAN's", "program": "The DFT code and BoltzTraP2 26.3.1", "known_error": "In our only tests with gaps over 1 eV in r²SCAN, on three oxides and TiCoSb, whose gaps reach 2.2 eV, it fell short of all 14 measured coefficients, typically by a third."}, "notes": ["BoltzTraP2 interpolated the bands from 57 k-points that symmetry leaves distinct, and misses further points near the edges by about 2 meV.", "Each mass is that of one parabolic band with as many electrons and the same conductivity or Seebeck coefficient.", "The values without an axis are for grains of all orientations side by side.", "While one sign of carrier conducts, the coefficient depends on how the relaxation time changes with energy, and not on its length. The second set of values has scattering in proportion to the density of states, which in doped crystals missed measurements by more, nearly always falling short, and sometimes had the wrong sign.", "Doping only moves the Fermi level in the static crystal's bands, which is crude at 10²¹ per cm³. Phonon drag and polarons are left out, and whether the crystal can be so doped or so heated isn't calculated.", "The remaining notes are on the crystal's structure and ground state.", "In our tests on thirteen oxides of pentavalent V, the gap in r²SCAN was from 13% narrower than the measured one to 30% wider, and more often wider."], "caution": "Some of these results are doubtful; see the notes after them.", "values": {"net_doping_per_cm3": [1e+18, 1e+19, 1e+20, 1e+21], "seebeck_coefficient_microvolt_per_K": {"300 K": [-547, -352, -178, -70], "600 K": [-673, -475, -284, -127], "900 K": [-739, -541, -345, -166]}, "seebeck_coefficient_with_scattering_by_density_of_states_microvolt_per_K": {"300 K": [-466, -271, -98, -28], "600 K": [-576, -379, -190, -55], "900 K": [-646, -449, -255, -89]}, "seebeck_coefficient_by_axis_microvolt_per_K": {"a": {"300 K": [-550, -354, -182, -74], "600 K": [-679, -482, -291, -132], "900 K": [-744, -546, -351, -170]}, "c": {"300 K": [-530, -334, -155, -19], "600 K": [-622, -424, -231, -59], "900 K": [-676, -478, -282, -100]}}, "conductivity_over_relaxation_time_1e18_per_ohm_m_s": {"300 K": [0.021, 0.21, 1.9, 15], "600 K": [0.017, 0.17, 1.6, 13], "900 K": [0.014, 0.14, 1.3, 11]}, "conductivity_over_relaxation_time_by_axis_1e18_per_ohm_m_s": {"a": {"300 K": [0.027, 0.27, 2.5, 21], "600 K": [0.022, 0.22, 2.2, 19], "900 K": [0.019, 0.19, 1.8, 16]}, "c": {"300 K": [0.009, 0.089, 0.79, 3.5], "600 K": [0.0056, 0.055, 0.51, 2.7], "900 K": [0.0034, 0.034, 0.32, 2.0]}}, "fermi_level_above_the_conduction_band_bottom_eV": {"300 K": [-0.1, -0.04, 0.04, 0.17], "600 K": [-0.26, -0.14, -0.02, 0.15], "900 K": [-0.46, -0.29, -0.1, 0.11]}, "conductivity_mass_in_electron_masses": {"300 K": [1.4, 1.4, 1.4, 1.9], "600 K": [1.7, 1.7, 1.7, 2.1], "900 K": [2.1, 2.1, 2.1, 2.5]}, "seebeck_mass_in_electron_masses": {"300 K": [1.5, 1.5, 1.7, 2.4], "600 K": [2.0, 2.0, 2.1, 2.4], "900 K": [2.2, 2.2, 2.3, 2.4]}, "highest_power_factor_over_relaxation_time_1e10_W_per_m_K2_s": {"300 K": 8.0, "600 K": 22, "900 K": 32}, "doping_at_that_power_factor_per_cm3": {"300 K": 5e+20, "600 K": 8e+20, "900 K": 1e+21}, "seebeck_coefficient_at_that_power_factor_microvolt_per_K": {"300 K": -99, "600 K": -140, "900 K": -166}, "with_a_coefficient_of_at_least_100_microvolt_per_K": {"highest_power_factor_over_relaxation_time_1e10_W_per_m_K2_s": {"300 K": 8.0}, "doping_at_that_power_factor_per_cm3": {"300 K": 5e+20}, "seebeck_coefficient_at_that_power_factor_microvolt_per_K": {"300 K": -101}}, "gap_of_these_bands_eV": 4.65}, "structure": {"cell": {"a": 5.615, "c": 7.291}, "sites": [["Ba", "1a", 0, 0, 0], ["Hf", "1b", 0, 0, 0.5], ["V", "2d", "1/3", "2/3", 0.2482], ["O", "2d", "1/3", "2/3", 0.0231], ["O", "6i", 0.1644, 0.8356, 0.3215]], "relaxed_in": "r²SCAN", "starting_structure": "a calculated one, made by putting other elements into a structure from the Materials Project or the Crystallography Open Database and relaxing it with the learned potential PET-OMat"}, "ground_state": {"method": "r²SCAN", "program": "dft", "energy_above_hull_meV_per_atom": 0, "magnetic_order": "none"}, "notes_on_the_results": {"notes": ["The bands are r²SCAN's, corrected by a fit to HSE06's own levels at 40 k-points. Near the edges the fit misses a point that is left out of it by about 1 meV, on average.", "The bands have a gap of 4.65 eV, against a gap of 3.50 eV in r²SCAN with spin–orbit coupling.", "Within 0.3 eV of their bottom, the conduction bands have minima at Γ (one valley) and at Γ (one valley, 0.08 eV higher).", "The highest power factor is sought among the dopings of 10¹⁷ to 10²¹ per cm³ that give the coefficient the carriers' own sign, and leave the Fermi level within 0.5 eV of the gap. At 900 K it is still rising at one of those limits. At 300 K its coefficient is under 100 μV/K in size, so the carriers' own conduction of heat would leave a poor thermoelectric."]}, "run_times": {"this_property": ["r²SCAN+SOC single point with band energies, 3 runs (12 atoms, 4×4×4 k-mesh): from 6 s (bands at 6 k-points) to 22 s (bands at 31 k-points) on 16 vCPUs (Intel Xeon), summing to 46 s.", "Gaussian-process model of a hybrid's correction to the bands, 3 runs: 1 s each on 4 vCPUs (Intel Xeon), summing to 3 s.", "HSE06+SOC single point with band energies, 2 runs (12 atoms, 18 k-points, light settings): 94 s (bands at 15 k-points) and 2.3 min (bands at 19 k-points) on 16 vCPUs (Intel Xeon).", "BoltzTraP2, band interpolation and Boltzmann transport (12 atoms, 11 bands, 57 irreducible k-points): 5 s on 4 vCPUs (Intel Xeon).", "BoltzTraP2, band interpolation and search for valleys (12 atoms, 11 bands, 57 irreducible k-points): 2 s on 4 vCPUs (AMD EPYC).", "Together these used 75 vCPU-minutes."]}}